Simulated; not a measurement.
{"formula": "SrAu2Al5", "space_group": "Immm", "property": "Mössbauer parameters", "of": {"nucleus": "197Au"}, "method": {"name": "r²SCAN", "program": "dft", "known_error": "Those of linear gold(I) were 11 to 38% too small, and those of square-planar gold(III) up to 1.9 mm/s off, most of all where the measured one is near zero."}, "notes": ["Spin–orbit coupling is left out, which can move the gradients at and beside Au. In our tests it moved some heavy elements' by next to nothing, and Bi's in Bi₂Se₃ by over half.", "Where the asymmetry is near 1, the signs and Vzz's axis say little.", "The line was fitted to shifts from −1.47 to +2.45 mm/s, so one outside that range may be further off."], "structure": {"cell": {"a": 4.172, "b": 7.441, "c": 10.063}, "sites": [["Sr", "2a", 0, 0, 0], ["Au", "4j", 0.5, 0, 0.2532], ["Al", "2d", 0.5, 0, 0.5], ["Al", "8l", 0, 0.1864, 0.3544]], "relaxed_in": "r²SCAN", "starting_structure": "a calculated one from the Open Quantum Materials Database"}, "values": {"sites": {"Au": {"isomer_shift_mm_per_s": null, "quadrupole_splitting_mm_per_s": -0.25, "Vzz_1e21_V_per_m2": -2.03, "asymmetry": 0.95, "Vzz_axis": "along b"}}}, "ground_state": {"method": "r²SCAN", "program": "dft", "energy_above_hull_meV_per_atom": 14, "magnetic_order": "none"}, "notes_on_the_results": {"notes": ["The parameters are for atoms at rest. Velocities are for the γ ray of 77.3 keV. The splitting has the sign of eQVzz, for the ground level's tabulated quadrupole moment Q of +547 mb (Stone, IAEA, INDC(NDS)-0833, 2021).", "At Au the isomer shift comes out as +5.18 mm/s.", "At Au, a coarser mesh of k-points changes the quadrupole splitting by 0.04 mm/s.", "By Löwdin's projections in the DFT code, Au's d orbitals hold 9.52 electrons, and dxy + dx²−y² − (dxz + dyz)/2 − dz² is +0.01, with z along the axis of Vzz. These counts move charge from anions to cations, so they compare only between sites with like neighbours, and to about 0.03 electron. A positive imbalance makes Vzz more positive, but uneven p orbitals, which aren't counted, often outweigh it.", "The isomer shift is against a source in Pt, from the density at the nucleus by a straight line that is fitted to the measured shifts of 12 sites. It misses those by nearly a fifth of their range, so the shift isn't given as a value."]}, "run_times": {"this_property": ["r²SCAN single point with electric field gradients (8 atoms, 2,560 k-points): 33 s on 4 vCPUs (Intel Xeon).", "r²SCAN single point with electric field gradients on a coarser k-mesh as a check (8 atoms, 1,215 k-points): 27 s on 4 vCPUs (Intel Xeon).", "r²SCAN single point (8 atoms, 576 k-points): 15 s on 4 vCPUs (AMD EPYC).", "Together these used 5.0 vCPU-minutes."]}}